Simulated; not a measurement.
{"formula": "Ti3SnH", "space_group": "Pm-3m", "property": "orbital make-up of the electronic states", "method": {"name": "r²SCAN, with Löwdin's projections of the states", "program": "our DFT code", "known_error": "In our tests on 61 crystals, our DFT code and VASP agreed within 0.05 eV on a centre and 1 point on a share nine times in ten, but another choice of orbitals often changes a share by 10 to 60% of itself, and typically moves a centre by 0.1 eV, or by 0.3 for an early metal's d and 0.7 for a metal's p."}, "notes": ["Our DFT code projects the states on free atoms' orbitals, made orthogonal by Löwdin's method, and our own script averages over energy, so counts and shares are approximate.", "A shell's centre is the mean energy of the middle 80% of its filled states, over all its element's atoms, and its marks are the means around their 10% and 90% points. Its count includes its share of the bonds, so a formally empty shell has one too.", "Energies are from the Fermi level, and states are counted down to −12 eV, or −17 for Ti 3d, Sn 5s and Sn 5p. A shell may have gaps between its marks, so its centre is a mean and needn't be a level. Weight in a distant band can pull a mark far out, and the centre too.", "Densities of states are of both spins, and are converged to about 5%, except beside narrow peaks and in dips. Those at the Fermi level are averaged over about 0.1 eV, so beside a steep edge they take in its tail.", "The rest of the states lies in shells that aren't named, such as most elements' outer s, or in no orbital, as between the atoms. Most metals' empty p shells aren't projected on, so their neighbours' counts and shares take in part of that weight.", "These states are calculated without spin–orbit coupling, which would split Sn 5p."], "caution": "The crystal's structure or ground state is in some doubt; see the notes after the results.", "structure": {"cell": {"a": 4.167}, "sites": [["Ti", "3c", 0, 0.5, 0.5], ["Sn", "1a", 0, 0, 0], ["H", "1b", 0.5, 0.5, 0.5]], "relaxed_in": "r²SCAN", "starting_structure": "a calculated one from the Materials Project"}, "values": {"filled_shells": {"Ti 3d": {"electrons_per_atom": 3.0, "centre_eV": -1.42, "lower_mark_eV": -4.7, "upper_mark_eV": -0.2}, "Sn 5s": {"electrons_per_atom": 1.3, "centre_eV": -8.23, "lower_mark_eV": -9.3, "upper_mark_eV": -6.4}, "Sn 5p": {"electrons_per_atom": 3.4, "centre_eV": -3.08, "lower_mark_eV": -4.5, "upper_mark_eV": -1.3}, "H 1s": {"electrons_per_atom": 1.2, "centre_eV": -6.73, "lower_mark_eV": -7.6, "upper_mark_eV": -4.8}}, "states_at_the_fermi_level_per_eV_per_atom": 0.92, "mean_states_per_eV_per_atom_in_ranges_from_the_fermi_level": {"−1.5 to 0 eV": 0.89, "−0.3 to 0 eV": 0.9, "0 to 0.3 eV": 0.77, "0 to 1.5 eV": 0.68}, "shares_at_the_fermi_level_percent": {"Ti 3d": 86, "Sn 5p": 6, "the rest": 7}, "states_at_the_fermi_level_per_eV_per_atom_of_its_element": {"Ti 3d": 1.32, "Sn 5s": 0.013, "Sn 5p": 0.28, "H 1s": 0.005}}, "ground_state": {"method": "r²SCAN", "program": "our DFT code", "energy_above_hull_meV_per_atom": 0, "magnetic_order": "antiferromagnetic", "kind_of_order_is_decided_in_this_method": false}, "notes_on_the_results": {"notes": ["Within 1.5 eV of the Fermi level the density of states, per eV and atom and averaged over about 0.1 eV, is highest (1.49) at −1.00 eV. It stays above half of that from −1.23 to −0.38 eV. Within 1.5 eV of the Fermi level it is lowest (0.18) at +0.85 eV.", "The remaining notes are on the crystal's structure and ground state.", "The magnetic order is undecided, since the lowest states are too close to rank with confidence. DFT often gives a metal weak moments that the real one lacks, so this one's may not be real.", "In its magnetic order, a distortion strains the crystal by up to 0.4%, which is averaged out in the structure that is given."]}, "run_times": {"this_property": ["Our DFT code, r²SCAN single point with density of states (10 atoms, 8×8×8 k-mesh, 14×14×14 k-mesh for the density of states, spin-polarised): 39 s on 16 vCPUs (AMD EPYC)."]}}